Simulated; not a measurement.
{"formula": "Ba3Co2RuO9", "space_group": "Cm", "property": "electric field gradients and quadrupole couplings", "method": {"name": "r²SCAN+U (U = 2.3 eV on Co)", "program": "dft", "known_error": "In our tests on 74 crystals, none a known magnet or with a U, 83 quadrupole couplings lay typically 10% from the measured ones, but small ones can be far off, and in four salts with nearly degenerate d orbitals Fe's Mössbauer splittings were mostly 1.6 to 3 times too large."}, "notes": ["The gradients are for atoms at rest. Vzz is the tensor's principal value of largest size. A coupling is the size of eQVzz/h, for the isotope's tabulated quadrupole moment Q (Stone, IAEA, INDC(NDS)-0833, 2021). A site's number counts its element's sites in the structure's order.", "The remaining notes are on the crystal's structure and ground state.", "r²SCAN+U can choose the wrong magnetic order, or give one to a crystal that really has none.", "With a U, an order of the d orbitals can distort a crystal far more than it really does."], "caution": "The crystal's structure or ground state is in some doubt; see the notes after the results.", "structure": {"cell": {"a": 9.864, "b": 5.681, "c": 7.787, "beta": 114.71}, "sites": [["Ba", "2a", 0, 0, 0], ["Ba", "2a", 0.2104, 0, 0.6295], ["Ba", "2a", 0.4349, 0, 0.2996], ["Co", "2a", 0.7212, 0, 0.1603], ["Co", "2a", 0.8366, 0, 0.5038], ["Ru", "2a", 0.5985, 0, 0.7969], ["O", "2a", 0.5134, 0, 0.9864], ["O", "2a", 0.7202, 0, 0.6573], ["O", "2a", 0.9253, 0, 0.3304], ["O", "4b", 0.2055, 0.2819, 0.3276], ["O", "4b", 0.2375, 0.279, 0.9891], ["O", "4b", 0.4702, 0.2518, 0.6581]], "relaxed_in": "r²SCAN+U (U = 2.3 eV on Co)", "starting_structure": "a guess, made by putting other elements into another crystal's structure, and relaxing or resizing it with learned potentials"}, "values": {"sites": {"Ba1": {"Vzz_1e21_V_per_m2": 5.63, "asymmetry": 0.24, "isotope": "137Ba", "quadrupole_coupling_size_MHz": 32.1, "highest_NQR_line_MHz": 16.2}, "Ba2": {"Vzz_1e21_V_per_m2": 8.23, "asymmetry": 0.02, "isotope": "137Ba", "quadrupole_coupling_size_MHz": 47.0, "highest_NQR_line_MHz": 23.5}, "Ba3": {"Vzz_1e21_V_per_m2": 7.39, "asymmetry": 0.31, "isotope": "137Ba", "quadrupole_coupling_size_MHz": 42.2, "highest_NQR_line_MHz": 21.4}, "Co1": {"Vzz_1e21_V_per_m2": -13.2, "asymmetry": 0.43, "Vzz_axis": "at 73° to its shortest bond (to O)", "isotope": "59Co", "quadrupole_coupling_size_MHz": 134, "highest_NQR_line_MHz": 28.2}, "Co2": {"Vzz_1e21_V_per_m2": 1.46, "asymmetry": 0.42, "Vzz_axis": "towards a neighbouring O", "isotope": "59Co", "quadrupole_coupling_size_MHz": 14.8, "highest_NQR_line_MHz": 3.11}, "Ru": {"Vzz_1e21_V_per_m2": -0.82, "asymmetry": 0.6, "isotope": "101Ru", "quadrupole_coupling_size_MHz": 9.09, "highest_NQR_line_MHz": 2.57}, "O1": {"Vzz_1e21_V_per_m2": -9.02, "asymmetry": 0.08, "isotope": "17O", "quadrupole_coupling_size_MHz": 5.58, "highest_NQR_line_MHz": 1.67}, "O2": {"Vzz_1e21_V_per_m2": 8.93, "asymmetry": 0.07, "isotope": "17O", "quadrupole_coupling_size_MHz": 5.53, "highest_NQR_line_MHz": 1.66}, "O3": {"Vzz_1e21_V_per_m2": -11.2, "asymmetry": 0.18, "isotope": "17O", "quadrupole_coupling_size_MHz": 6.94, "highest_NQR_line_MHz": 2.07}, "O4": {"Vzz_1e21_V_per_m2": -9.47, "asymmetry": 0.27, "isotope": "17O", "quadrupole_coupling_size_MHz": 5.86, "highest_NQR_line_MHz": 1.73}, "O5": {"Vzz_1e21_V_per_m2": -8.18, "asymmetry": 0.2, "isotope": "17O", "quadrupole_coupling_size_MHz": 5.06, "highest_NQR_line_MHz": 1.51}, "O6": {"Vzz_1e21_V_per_m2": 9.01, "asymmetry": 0.12, "isotope": "17O", "quadrupole_coupling_size_MHz": 5.58, "highest_NQR_line_MHz": 1.67}}}, "ground_state": {"method": "r²SCAN+U", "program": "dft", "energy_above_hull_meV_per_atom": 10, "magnetic_order": "antiferromagnetic"}, "notes_on_the_results": {"notes": ["By Löwdin's projections, Co1's d orbitals hold 7.14 electrons, and dxy + dx²−y² − (dxz + dyz)/2 − dz² is −0.44, with z along the axis of Vzz; Co2's d orbitals hold 7.23 electrons, and dxy + dx²−y² − (dxz + dyz)/2 − dz² is +0.04, with z along the axis of Vzz. These counts move charge from anions to cations, so they compare only between sites with like neighbours, and to about 0.03 electron. A positive imbalance makes Vzz more positive, but uneven p orbitals, which aren't counted, often outweigh it.", "The gradients are those of the magnetic state, whose order, uneven filling of the orbitals or slight distortion can give a site a gradient or an asymmetry that the structure's symmetry forbids. Where it makes a site's atoms differ, the largest is given. Vzz runs from −9.47 to −8.65 at O4 and from −8.18 to −7.80 at O5. An NQR line leaves out the hyperfine field of that order, which would split it.", "The remaining notes are on the crystal's structure and ground state.", "The crystal's structure is within 0.1 Å of space group R3m.", "The crystal's relaxation began in space group R3m with 15 atoms in the primitive cell, and didn't keep that symmetry.", "Against the structure on which the magnetic orders were first compared, the lowest one's relaxation shifts atoms by up to 0.06 Å.", "The electrons with a U may settle in several states, and this is the lowest that a search found in this cell.", "The crystal has moments on Ru, which has no U, and in our tests on such compounds the gap in r²SCAN+U was typically a third of HSE06's.", "The ground state leaves out spin–orbit coupling, which is strong on Ru, and can change or remove the moments, and with them the order and any gap."]}, "run_times": {"this_property": ["r²SCAN+U single point with electric field gradients (30 atoms, 120 k-points, spin-polarised): 5.3 min on 16 vCPUs (AMD EPYC).", "r²SCAN+U single point (30 atoms, 120 k-points, spin-polarised): 5.6 min on 16 vCPUs (AMD EPYC).", "Together these used 2.9 vCPU-hours."]}}